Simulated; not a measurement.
{"material": "amorphous Si₈₇Al₁₃ oxynitride with 87% N", "nominal_atomic_percent": {"Al": 5.54, "N": 49.95, "O": 7.46, "Si": 37.05}, "how_its_cells_were_made": "The learned potential PET-MAD-S 1.6 cooled 6 melts of about 101 atoms (starting temperature 4000 to 4200 K) at 89 to 92 K/ps, with its pressure corrected to DFT's, to 45% of their starting temperature, and then to 300 K in a few ps. VASP, in r²SCAN+rVV10 without spin, then relaxed each glass's atoms and volume at 0 K. Springs kept the hot anions from pairing. So fast a quench leaves more disorder than a real glass has, and the composition may really crystallise or unmix.", "cell": "Number 5 of 6. One cell's values scatter about the glass's.", "atoms_in_the_cell": {"Al": 6, "N": 50, "O": 8, "Si": 37}, "structure": {"method": "A learned potential's quench, last relaxed in r²SCAN+rVV10 by our DFT code.", "cubic_cell_side_angstrom": 10.341, "positions_angstrom": {"Al": [[4.09, 8.38, 6.31], [1.37, 0.65, 6.27], [2.23, 8.55, 10.27], [4.02, 0.4, 1.11], [7.72, 6.15, 3.4], [4.7, 7.04, 3.45]], "N": [[6.21, 9.98, 9.15], [8.94, 6.15, 4.75], [4.27, 3.4, 6.38], [4.63, 5.58, 2.19], [8.81, 6.05, 7.56], [9.76, 6.09, 10.19], [5.98, 3.27, 1.17], [0.65, 2.29, 0.07], [2.37, 6.49, 0.06], [0.02, 3.92, 6.02], [7.4, 4.39, 3.28], [2.19, 3.77, 4.08], [7.26, 4.77, 9.44], [7.62, 0.91, 7.53], [2.42, 9.29, 6.36], [1.79, 9.33, 3.54], [2.44, 4.04, 1.13], [8.07, 1.24, 0.04], [1.85, 2.19, 7.14], [7.94, 1.91, 2.76], [10.16, 0.03, 1.62], [9.45, 2.8, 8.25], [4.57, 0.98, 7.32], [1.01, 1.33, 4.57], [3.53, 7.39, 4.8], [0.9, 7.41, 8.36], [5.66, 7.31, 9.89], [7.55, 6.3, 1.52], [3.79, 9.4, 10.3], [0.0, 9.99, 7.05], [6.26, 1.77, 5.21], [7.48, 3.96, 6.5], [7.41, 9.01, 1.05], [3.66, 1.3, 4.55], [1.39, 4.4, 8.72], [0.68, 8.1, 1.18], [0.67, 7.65, 5.62], [9.0, 8.74, 9.36], [8.83, 3.71, 0.88], [2.49, 1.02, 1.89], [7.19, 9.93, 3.76], [5.38, 8.24, 2.25], [4.55, 4.91, 9.74], [8.27, 8.73, 5.86], [1.22, 10.03, 9.83], [10.28, 3.51, 3.15], [8.84, 1.41, 5.5], [5.4, 9.42, 5.63], [5.06, 3.87, 4.13], [5.67, 0.7, 1.7]], "O": [[3.33, 6.15, 7.87], [5.9, 5.89, 7.46], [6.47, 7.2, 4.33], [4.57, 8.09, 7.96], [0.94, 5.77, 2.35], [5.94, 2.54, 8.89], [3.27, 2.51, 9.28], [9.56, 8.33, 3.46]], "Si": [[7.32, 5.21, 7.83], [6.06, 1.02, 8.21], [3.64, 5.3, 0.82], [10.18, 9.3, 0.17], [6.39, 9.62, 2.29], [9.55, 7.12, 8.8], [3.51, 2.34, 7.6], [8.31, 5.26, 0.39], [5.89, 3.4, 5.58], [7.7, 9.87, 9.97], [6.46, 7.53, 1.05], [3.63, 3.14, 4.73], [9.29, 2.48, 10.01], [4.84, 6.33, 8.65], [0.75, 6.45, 0.9], [8.36, 2.36, 6.93], [1.44, 4.21, 2.59], [6.78, 8.76, 4.94], [6.93, 1.79, 1.36], [0.36, 9.1, 2.61], [2.28, 0.72, 3.61], [0.64, 3.33, 7.56], [7.6, 1.19, 4.26], [9.12, 5.14, 6.04], [0.68, 3.0, 4.61], [5.86, 3.83, 9.91], [4.94, 0.71, 5.6], [9.46, 7.75, 4.99], [1.14, 0.84, 0.81], [0.96, 8.59, 7.04], [1.97, 6.01, 8.71], [1.97, 3.29, 9.98], [8.76, 10.27, 6.54], [5.03, 8.82, 9.37], [2.11, 8.27, 4.85], [5.77, 4.26, 2.62], [8.67, 3.43, 2.58]]}}, "density": {"method": "The volume that VASP's r²SCAN+rVV10 gave after the learned potential's quench.", "known_error": "It was 4% from the measured density (root mean square) in 45 oxide glasses and dense films.", "g_per_cm3": 3.05}, "thermal_conductivity": {"method": "Calculated by the harmonic theory of Allen and Feldman, in r²SCAN+rVV10 without spin, by our plane-wave PAW DFT code. That relaxed the cell's atoms again at its volume, to 0.003 eV/Å, and found its force constants by perturbation theory, at 500 eV and Γ. They were interpolated to 4×4×4 wavevectors, with the long-ranged forces of the Born charges. A mode's diffusivity sums its couplings to the others by the heat flux, and we gave that sum's delta function a Gaussian's standard deviation of 1.8 meV, which is four spacings of the lower half of the modes. The modes have Bose–Einstein statistics, and the structure is frozen at every temperature. Anharmonicity, the long free paths of sound waves, any electrons' heat and a film's interfaces are left out.", "known_error": "It usually reads low, and it failed its check on films. For about 55 bulk oxide glasses at room temperature, it gave a median 0.8 of the measured value, and 0.65 to 1.1 for eight in ten. About a quarter of those were measured as diffusivities, which we multiplied by our own heat capacities. For 19 oxide and nitride films the median was 0.8 too, but that range was 0.5 to 1.6, and it predicted the changes between one laboratory's films no better than assuming none. In–Zn and In–Ga–Zn oxides read 0.45 to 0.75, and no oxide of Hf or Zr could be checked. Other temperatures are nearly unchecked, and the cold values can be much lower still, as Si₃N₄'s was at 100 K.", "cautions": ["Some of these results are doubtful; see the notes after them."], "at_300_k_w_per_m_k": 1.34, "along_x_y_and_z_at_300_k_w_per_m_k": [1.43, 1.29, 1.3], "by_temperature_w_per_m_k": {"100 K": 0.468, "150 K": 0.771, "200 K": 1.01, "250 K": 1.2, "300 K": 1.34, "400 K": 1.53, "500 K": 1.64, "600 K": 1.72}, "notes_on_the_results": {"cautions": ["In this cell, halving or doubling the Gaussian changes the value at 100 K by 16%."]}}, "dielectric_response": {"method": "Perturbation theory in r²SCAN+rVV10 by our DFT code, on a shifted 2×2×2 mesh, with the ions' part from the harmonic modes at Γ. One soft mode can dominate that part in a cell.", "known_error": "These weren't themselves checked against measurements. In 356 oxide cells both constants were a median 2% above those of a method in VASP, whose static constant erred by about 25% against measured oxides. That one was 1.6 to 1.8 times too high for five of nine films with much La or Zr, and only 0.4 to 0.6 of the four highest measured constants, those of Nb₂O₅, SrTa₂O₆, LaLuO₃ and a bismuth borate.", "electronic_dielectric_constant": 3.95, "static_dielectric_constant": 8.17, "mean_born_charges_e": {"Al": 2.76, "N": -2.4, "O": -2.06, "Si": 3.24}}, "run_times": ["r²SCAN+rVV10 relaxation, perturbation theory with a field and Allen–Feldman sums in our DFT code (101 atoms): 375 s on 16 vCPUs (AMD EPYC)."]}